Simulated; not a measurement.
{"formula": "NaV2O5", "space_group": "Pmmn", "property": "relaxed structure and ground state", "method": {"name": "PBE+U (U = 2.4 eV on V)", "program": "dft", "in_general": "The crystal is relaxed with density functional theory in a plane-wave PAW code, using PBE+U, with spin. That is PBE, a GGA functional, with Dudarev's U of 2.4 eV on V, 2.8 eV on Cr, 3.9 eV on Mn, 3.5 eV on Fe, 3.32 eV on Co, 6.2 eV on Ni, 4.38 eV on Mo and 6.2 eV on W. DFT starts from a learned potential's guess (PET-MAD or PET-OMat) where that lies near the starting structure, and from the starting structure too where the guess goes far. A few collinear magnetic orders are tried wherever a moment survives, and the relaxation keeps the starting symmetry unless such an order, or an order of the orbitals, lowers it. All this is at 0 K, for perfectly ordered crystals, without zero-point energy, spin–orbit coupling or long-range dispersion forces. Each U acts on the metal's d orbitals, made orthogonal to its neighbours' orbitals. The values are those that Wang et al. use (2021, Sci. Rep. 11, 15496), but we refitted V's, Cr's and Fe's to measured enthalpies, since theirs act on other orbitals and are too strong on these. With a U the d electrons can settle in several states. So where a magnetic ion's electrons have a choice of orbitals, or a magnet has little or no gap, the DFT code searches for the lowest state within the cell. Where its orbitals have less symmetry than the crystal, the atoms are free to follow.", "caveats": ["The reference energies of O₂, F₂, Cl₂ and each metal with a U, and most values of U, were fitted to measured formation enthalpies, which may have included this crystal's."]}, "structure": {"origin_choice": 2, "cell": {"a": 3.61, "b": 11.4, "c": 5.099}, "sites": [["Na", "2a", 0.25, 0.25, 0.1248], ["V", "4e", 0.25, 0.6005, 0.403], ["O", "2b", 0.25, 0.75, 0.5336], ["O", "4e", 0.25, 0.0715, 0.4794], ["O", "4e", 0.25, 0.6203, 0.0882]], "relaxed_in": "PBE+U (U = 2.4 eV on V)", "starting_structure": "a measured one from the Crystallography Open Database", "before_relaxation": {"space_group": "Pmmn", "origin_choice": 2, "cell": {"a": 3.61, "b": 11.311, "c": 4.8}, "sites": [["Na", "2a", 0.25, 0.25, 0.1408], ["V", "4e", 0.25, 0.5979, 0.3922], ["O", "2b", 0.25, 0.75, 0.5195], ["O", "4e", 0.25, 0.073, 0.4877], ["O", "4e", 0.25, 0.6145, 0.058]]}}, "values": {"volume_Å3_per_atom": 13.11, "density_g_per_cm3": 3.24, "formation_energy_eV_per_atom": -2.422, "band_gap_eV": 0.83, "least_direct_gap_eV": 0.83, "magnetic_order": "antiferromagnetic", "net_spin_moment_μB_per_formula_unit": 0.0, "largest_atomic_spin_moment_μB": 0.4}, "measured": ["Measured at 295 K: a = 3.610 Å, b = 11.311 Å and c = 4.800 Å (Meetsma et al., Acta Crystallographica C, 1998; COD 2007864). The relaxed volume is 7.1% larger. In the measured cell, the relaxed fractional coordinates put every atom within 0.16 Å of its measured place."], "notes_on_the_results": {"notes": ["Relaxed NaV₂O₅: space group Pmmn, 16 atoms in the primitive cell, 13.11 Å³ per atom, 3.24 g/cm³", "Neighbours: Na has 8 O (2 at 2.51, 4 at 2.57 and 2 at 2.72 Å). V has 5 O (1 at 1.62 and 4 at 1.83 to 2.00 Å) [VO₅ square pyramid]. O1 has 2 V at 1.83 Å (137° apart) and 2 Na at 2.51 Å. O2 has 3 V (2 at 1.93 and 1 at 2.00 Å) and 1 Na at 2.72 Å. O3 has 1 V at 1.62 Å and 2 Na at 2.57 Å. The shortest V–V distance is 3.08 Å, Na–V 3.46 Å and Na–Na 3.61 Å.", "Formation energy: −2.422 eV per atom, from bcc Na (space group Im-3m), V's fitted energy and O₂'s fitted energy.", "Magnetism: antiferromagnetic, with no net moment. Spins are opposed in half of the V–V pairs at 3.08 Å and in none at 3.41 Å. The spins form (101) layers 0.9 to 2.0 Å apart, two up and two down. The moments within atomic spheres, whose radii are about 0.4 of each atom's shortest bond and so grow with it, are V ±0.40, O1 ±0.12, O3 ±0.05 μB.", "This is the lowest state found from 14 collinear starts. On the structure relaxed from parallel spins, rougher runs with fewer k-points give the states these energies in meV per V, by the share of V–V pairs that are opposed: this order (half at 3.08 Å, none at 3.41 Å, all at 3.61 Å, half at 5.05 Å and all at 5.10 Å), −5.3; half at 3.08 Å, none at 3.41 Å, all at 3.61 Å, half at 5.05 Å and none at 5.10 Å, −5.3; parallel, 0; none at 3.08 Å, none at 3.41 Å, none at 3.61 Å, all at 5.05 Å and all at 5.10 Å, 0.0; all at 3.08 Å, none at 3.41 Å, none at 3.61 Å, all at 5.05 Å and none at 5.10 Å, +5.5. With each relaxed and with the full k-points, this state lies 5.7 meV per V below parallel spins. The list leaves out further states, from +5.5 up.", "Occupations of the d shells' natural orbitals, out of 1 for each spin, with U = 2.4 eV on V: V, majority 0.66, 0.38, 0.32, 0.30 × 2 and minority 0.35, 0.29, 0.28 × 2, 0.13.", "Band gap (PBE+U): 0.83 eV, direct. That is in the zone of the magnetic cell, which is twice as large as the crystal's primitive cell and folds its bands."]}, "run_times": {"this_calculation": ["PBE+U single point, 19 runs: from 5 s (16 atoms, 64 k-points, light settings) to 2.5 min (16 atoms, 64 k-points, spin-polarised, light settings) on 4 vCPUs (AMD EPYC), summing to 8.1 min.", "PBE+U single point, 2 runs (spin-polarised): 28 s (16 atoms, 64 k-points, light settings) and 28 s (32 atoms, 108 k-points) on 16 vCPUs (AMD EPYC).", "PBE+U search for the lowest filling of the orbitals (16 atoms, 18 k-points, spin-polarised, light settings): 35 s on 4 vCPUs (AMD EPYC).", "PBE+U relaxation, 2 runs (spin-polarised): 47 s (32 atoms, 48 k-points, 5 steps) and 48 s (16 atoms, 100 k-points, 8 steps) on 16 vCPUs (AMD EPYC).", "PBE+U single point with band energies, 2 runs (32 atoms, 108 k-points, spin-polarised): 41 s (bands at 43 k-points) and 51 s (bands at 114 k-points) on 16 vCPUs.", "Together these used 99 vCPU-minutes."]}}